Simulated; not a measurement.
{"material": "amorphous Ga₀.₆Si₀.₄O₁.₄₆N₀.₁₆ on GaN", "family": "amorphous insulators on GaN and silicon carbide", "design": {"channel": "GaN", "host": "Ga", "guest": "Si", "share": 0.4, "nitrogen": 0.1}, "what": "one cell of amorphous Ga₀.₆Si₀.₄O₁.₄₆N₀.₁₆", "formula": "Ga27N7O66Si18", "method": "Quenched from the melt with the learned potential PET-MAD, which also gave the vibrations, and relaxed with its cell in r²SCAN (our DFT code). The gap with vibrations is from one snapshot, so its difference from the gap at rest is noisy. A gap is at Γ. It passes over one filled level for every 20 anions, and up to as many empty ones that are spread over fewer than ten atoms. The optical permittivity is from r²SCAN in VASP.", "check_against_measurements": {"summary": "Barriers for holes were compared with 18 photoemission values from three groups, mostly of simple oxides on GaN. A change of insulator within one group's values was 0.63 eV off, against 1.03 eV for predicting no change, but among the metal oxides alone it was hardly better than predicting no change. Barriers for electrons failed the same check (1.6 eV off, no better than no change), and oxynitrides, the interface's own dipole and the other properties are unchecked.", "properties": {"barrier for holes": {"bar": "missed, with an error in a change of 0.63 eV, where 0.5 was allowed and predicting no change gives 1.03", "least_change_taken_as_resolved": "0.65 eV"}}, "failed": {"barrier for electrons": "an error in a change of 1.63 eV, against a bar of 0.50 and 1.60 for predicting no change"}}, "known_limit": "Against 12 measured cases on GaN and SiC, ten of this method's conduction edges were within about 0.8 eV, as often high as low. MgO's was about 3 eV too low, and that of an oxide of Al and Ti 1.5 eV too high. So a change in the barrier for electrons between insulators was no better than predicting none.", "caveats": ["By our own rule, a cell is partly crystallised if its cations' strongest Bragg peak is over half a perfect crystal's. Glassy ones have 0.15 to 0.4 of it, and some lie between.", "The hybrid's gaps of these glasses can miss those of real films by about 2 eV either way. Silica's is 9.9 eV against a measured 8.9 (Afanas'ev and Stesmans, 2000), and MgO's barriers on GaN are 2.3 eV for holes and 0.1 for electrons, against a measured 1.2 and 2.8 (Supardan and colleagues, 2019)."], "quench_ps": 14.1, "partly_crystallised": false, "density_g_cm3": 3.48, "optical_permittivity_zz": 2.752, "gap_ev": {"r2scan": 2.942, "hse06": 4.105, "dielectric_dependent_pbe0": 5.985, "dielectric_dependent_pbe0_with_vibrations": 5.581}, "cations": {"Ga": {"anions_around": 4.111, "median_bond_angstrom": 1.882}, "Si": {"anions_around": 4.0, "median_bond_angstrom": 1.63}}, "largest_force_left_ev_angstrom": 0.05, "structure_from_learned_potential": {"lattice_angstrom": [[11.917, 0.0, 0.0], [0.0, 11.917, 0.0], [0.0, 0.0, 11.917]], "sites_fractional": [["O", 0.2245, 0.5406, 0.4984], ["Si", 0.6426, 0.4336, 0.4099], ["O", 0.3578, 0.407, 0.0929], ["O", 0.8946, 0.0165, 0.6773], ["O", 0.8574, 0.198, 0.7993], ["N", 0.1193, 0.3609, 0.1897], ["Ga", 0.4588, 0.985, 0.0144], ["Ga", 0.6764, 0.7116, 0.812], ["Si", 0.5824, 0.1863, 0.1248], ["O", 0.3533, 0.4095, 0.6106], ["O", 0.0068, 0.8846, 0.8384], ["Ga", 0.8973, 0.864, 0.7398], ["Ga", 0.4619, 0.8728, 0.7721], ["O", 0.164, 0.9584, 0.6955], ["Ga", 0.7544, 0.7958, 0.5638], ["Ga", 0.2797, 0.3493, 0.965], ["Ga", 0.0527, 0.4502, 0.0689], ["Ga", 0.1925, 0.7122, 0.2514], ["Ga", 0.6133, 0.0239, 0.5347], ["O", 0.2629, 0.8882, 0.5053], ["O", 0.2991, 0.372, 0.3533], ["O", 0.7127, 0.5688, 0.7235], ["Ga", 0.3717, 0.462, 0.4597], ["O", 0.7556, 0.6433, 0.1622], ["Ga", 0.9049, 0.9684, 0.5232], ["O", 0.3324, 0.7785, 0.3185], ["O", 0.4555, 0.0033, 0.8596], ["Ga", 0.4229, 0.6565, 0.2792], ["Si", 0.6537, 0.4541, 0.6754], ["O", 0.7271, 0.3448, 0.3595], ["O", 0.9516, 0.7478, 0.0452], ["O", 0.3385, 0.8227, 0.7036], ["Si", 0.7375, 0.2555, 0.8179], ["O", 0.7614, 0.337, 0.9279], ["Si", 0.9533, 0.1364, 0.7252], ["Ga", 0.2361, 0.5155, 0.6522], ["O", 0.4701, 0.8112, 0.4844], ["O", 0.7846, 0.6531, 0.9026], ["O", 0.1696, 0.4575, 0.9614], ["O", 0.1105, 0.5122, 0.7292], ["Si", 0.0081, 0.7126, 0.6116], ["Ga", 0.1707, 0.5709, 0.8561], ["N", 0.5274, 0.6556, 0.1662], ["O", 0.1102, 0.6912, 0.3739], ["O", 0.4915, 0.5508, 0.9516], ["N", 0.057, 0.1068, 0.82], ["N", 0.1632, 0.7991, 0.1297], ["O", 0.9802, 0.2093, 0.6169], ["O", 0.2047, 0.956, 0.9181], ["Ga", 0.8486, 0.6415, 0.0455], ["Si", 0.5129, 0.2221, 0.387], ["O", 0.9094, 0.499, 0.0066], ["O", 0.1746, 0.2301, 0.4812], ["O", 0.2129, 0.2215, 0.0079], ["O", 0.1375, 0.6953, 0.9296], ["O", 0.9922, 0.0415, 0.434], ["N", 0.5034, 0.1868, 0.2493], ["O", 0.0075, 0.5992, 0.5383], ["Si", 0.8887, 0.3878, 0.9238], ["Ga", 0.3866, 0.0782, 0.2431], ["Si", 0.0993, 0.5761, 0.4403], ["O", 0.7091, 0.3375, 0.7112], ["Si", 0.4222, 0.3501, 0.7193], ["O", 0.4905, 0.6445, 0.6424], ["O", 0.9878, 0.3122, 0.9766], ["Ga", 0.2477, 0.8976, 0.0514], ["O", 0.7384, 0.9431, 0.506], ["O", 0.7441, 0.8192, 0.7251], ["O", 0.2897, 0.5803, 0.2524], ["O", 0.4654, 0.2282, 0.688], ["O", 0.0857, 0.5934, 0.1286], ["O", 0.6023, 0.1543, 0.4641], ["O", 0.9797, 0.2618, 0.3531], ["O", 0.6533, 0.4654, 0.5412], ["O", 0.9019, 0.4064, 0.2073], ["Ga", 0.5227, 0.1109, 0.7669], ["Ga", 0.5114, 0.4232, 0.0472], ["Ga", 0.2587, 0.4368, 0.2095], ["Si", 0.1102, 0.973, 0.8231], ["N", 0.9142, 0.8154, 0.57], ["O", 0.4045, 0.8351, 0.024], ["Ga", 0.0631, 0.1716, 0.9593], ["Si", 0.2706, 0.2385, 0.393], ["O", 0.3363, 0.0199, 0.1089], ["Ga", 0.4885, 0.7023, 0.0158], ["O", 0.6538, 0.7029, 0.5049], ["Ga", 0.0277, 0.1833, 0.4749], ["O", 0.3506, 0.3539, 0.8311], ["O", 0.6409, 0.4527, 0.139], ["O", 0.5398, 0.9889, 0.6643], ["Ga", 0.1508, 0.2029, 0.1565], ["Si", 0.5202, 0.6887, 0.5213], ["O", 0.7122, 0.2166, 0.1493], ["Ga", 0.7626, 0.3425, 0.2098], ["O", 0.252, 0.1676, 0.2741], ["N", 0.5294, 0.7437, 0.8525], ["Si", 0.0813, 0.7107, 0.0526], ["O", 0.3102, 0.5827, 0.7757], ["O", 0.9084, 0.4349, 0.799], ["O", 0.643, 0.5463, 0.3328], ["O", 0.409, 0.9808, 0.3592], ["Si", 0.228, 0.8568, 0.6343], ["O", 0.4532, 0.5982, 0.4304], ["O", 0.9477, 0.6874, 0.733], ["O", 0.526, 0.447, 0.7347], ["Ga", 0.8637, 0.5751, 0.7866], ["O", 0.5178, 0.3663, 0.41], ["Si", 0.0075, 0.3735, 0.2886], ["Ga", 0.4595, 0.6028, 0.7927], ["O", 0.3897, 0.1982, 0.4429], ["O", 0.1377, 0.7524, 0.6271], ["O", 0.049, 0.1108, 0.0989], ["Si", 0.3645, 0.8693, 0.4176], ["O", 0.529, 0.2729, 0.0311], ["O", 0.0513, 0.4732, 0.3694], ["O", 0.5731, 0.0579, 0.0771], ["O", 0.6452, 0.1616, 0.8359], ["Si", 0.6447, 0.5792, 0.1988]]}, "structure_after_r2scan": {"lattice_angstrom": [[12.071, -0.13, -0.193], [-0.13, 11.861, 0.211], [-0.193, 0.211, 11.815]], "sites_fractional": [["O", 0.2156, 0.5442, 0.5044], ["Si", 0.646, 0.434, 0.4127], ["O", 0.3628, 0.3998, 0.099], ["O", 0.8917, 0.0187, 0.6726], ["O", 0.8587, 0.1999, 0.7903], ["N", 0.1212, 0.3651, 0.1912], ["Ga", 0.4629, 0.985, 0.0158], ["Ga", 0.6725, 0.7117, 0.8129], ["Si", 0.5833, 0.186, 0.1273], ["O", 0.3483, 0.4108, 0.6121], ["O", 0.0123, 0.8836, 0.8316], ["Ga", 0.8979, 0.8639, 0.7372], ["Ga", 0.4613, 0.8742, 0.7705], ["O", 0.163, 0.9642, 0.6868], ["Ga", 0.7524, 0.7938, 0.5629], ["Ga", 0.2809, 0.3497, 0.9675], ["Ga", 0.0602, 0.4536, 0.0645], ["Ga", 0.1942, 0.7062, 0.2443], ["Ga", 0.6133, 0.0191, 0.5339], ["O", 0.2597, 0.8828, 0.5009], ["O", 0.3016, 0.3727, 0.3593], ["O", 0.7042, 0.5707, 0.7257], ["Ga", 0.3505, 0.4777, 0.4622], ["O", 0.7586, 0.6414, 0.1626], ["Ga", 0.8998, 0.9707, 0.5187], ["O", 0.3325, 0.776, 0.3162], ["O", 0.4576, 0.0021, 0.859], ["Ga", 0.4266, 0.6607, 0.2761], ["Si", 0.6452, 0.4542, 0.6801], ["O", 0.7471, 0.3632, 0.3732], ["O", 0.9514, 0.7478, 0.0403], ["O", 0.3333, 0.8272, 0.7066], ["Si", 0.7416, 0.2503, 0.82], ["O", 0.7719, 0.3235, 0.9337], ["Si", 0.9514, 0.1391, 0.7193], ["Ga", 0.2316, 0.5057, 0.6604], ["O", 0.4671, 0.8131, 0.4867], ["O", 0.7804, 0.6502, 0.9055], ["O", 0.1813, 0.4656, 0.9681], ["O", 0.1078, 0.5055, 0.7338], ["Si", 0.0035, 0.7129, 0.6121], ["Ga", 0.1707, 0.5766, 0.8548], ["N", 0.5306, 0.6593, 0.1659], ["O", 0.1093, 0.6884, 0.3643], ["O", 0.487, 0.5502, 0.9546], ["N", 0.056, 0.1084, 0.8158], ["N", 0.1647, 0.8017, 0.1234], ["O", 0.9806, 0.2133, 0.609], ["O", 0.2079, 0.9611, 0.9111], ["Ga", 0.8507, 0.6374, 0.0481], ["Si", 0.5163, 0.2195, 0.3827], ["O", 0.9144, 0.4983, 0.0041], ["O", 0.1859, 0.2206, 0.4872], ["O", 0.2097, 0.2232, 0.0141], ["O", 0.1311, 0.6986, 0.9228], ["O", 0.0011, 0.0357, 0.4381], ["N", 0.5006, 0.1834, 0.2455], ["O", 0.0027, 0.6039, 0.5343], ["Si", 0.893, 0.3859, 0.9235], ["Ga", 0.3805, 0.0812, 0.2383], ["Si", 0.0919, 0.5775, 0.4401], ["O", 0.7016, 0.3385, 0.7185], ["Si", 0.4188, 0.3485, 0.7228], ["O", 0.4859, 0.6438, 0.6453], ["O", 0.9982, 0.3155, 0.9706], ["Ga", 0.2536, 0.8972, 0.0445], ["O", 0.7357, 0.9426, 0.5028], ["O", 0.7461, 0.8168, 0.7243], ["O", 0.2947, 0.5787, 0.2506], ["O", 0.4624, 0.2289, 0.6927], ["O", 0.0878, 0.5966, 0.1267], ["O", 0.6068, 0.1517, 0.462], ["O", 0.9943, 0.2522, 0.3458], ["O", 0.6412, 0.4645, 0.5449], ["O", 0.9042, 0.404, 0.2069], ["Ga", 0.5268, 0.1095, 0.7655], ["Ga", 0.5122, 0.4217, 0.0526], ["Ga", 0.2643, 0.4343, 0.2087], ["Si", 0.1123, 0.9767, 0.8149], ["N", 0.9099, 0.816, 0.5698], ["O", 0.4057, 0.834, 0.0232], ["Ga", 0.0647, 0.1701, 0.9567], ["Si", 0.2778, 0.2348, 0.3976], ["O", 0.3405, 0.0193, 0.103], ["Ga", 0.4903, 0.7038, 0.0136], ["O", 0.6473, 0.7035, 0.5067], ["Ga", 0.0388, 0.1781, 0.476], ["O", 0.3449, 0.3521, 0.831], ["O", 0.6395, 0.4546, 0.1455], ["O", 0.541, 0.9872, 0.6644], ["Ga", 0.1422, 0.2054, 0.1615], ["Si", 0.5162, 0.6892, 0.5236], ["O", 0.7094, 0.2193, 0.1655], ["Ga", 0.7646, 0.3452, 0.222], ["O", 0.2527, 0.1706, 0.2756], ["N", 0.5293, 0.7447, 0.8518], ["Si", 0.0801, 0.715, 0.0461], ["O", 0.3067, 0.5858, 0.7763], ["O", 0.9001, 0.4372, 0.7965], ["O", 0.6411, 0.5518, 0.3372], ["O", 0.4012, 0.9817, 0.3571], ["Si", 0.224, 0.8598, 0.6323], ["O", 0.4495, 0.5993, 0.4316], ["O", 0.9467, 0.6829, 0.7341], ["O", 0.5215, 0.4458, 0.7405], ["Ga", 0.8541, 0.577, 0.7897], ["O", 0.5317, 0.3583, 0.3937], ["Si", 0.0114, 0.3725, 0.2875], ["Ga", 0.4556, 0.6023, 0.7959], ["O", 0.3974, 0.1946, 0.4433], ["O", 0.1314, 0.7558, 0.6296], ["O", 0.0444, 0.1101, 0.0992], ["Si", 0.36, 0.8672, 0.416], ["O", 0.5339, 0.2745, 0.0278], ["O", 0.0489, 0.4685, 0.3756], ["O", 0.5775, 0.059, 0.0781], ["O", 0.6528, 0.1511, 0.8363], ["Si", 0.6457, 0.5818, 0.2016]]}, "run_times": ["r²SCAN and HSE06 on the channel's crystal in our DFT code (4 atoms): 11 s on 16 vCPUs (Intel Xeon).", "melt, quench and vibrations of the glass with PET-MAD, 6 runs (118 atoms): 1,770 to 1,941 s each on 4 vCPUs (Intel Xeon).", "r²SCAN relaxation of the glass in our DFT code, 6 runs (118 atoms): 139 to 835 s each on 16 vCPUs (AMD EPYC).", "levels of the glass in our DFT code, once with HSE06 and twice with dielectric-dependent PBE0, 6 runs (118 atoms): 294 to 612 s each on 16 vCPUs (AMD EPYC).", "melt and quench of the insulator on the channel with PET-MAD, 10 runs (307 atoms): 700 to 2,262 s each on 16 vCPUs (AMD EPYC, Intel Xeon).", "r²SCAN relaxation of the stack in our DFT code, 10 runs (397 atoms): 352 to 1,038 s each on 16 vCPUs (AMD EPYC)."]}